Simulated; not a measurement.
{"formula": "Zr3SiO8", "space_group": "I-42m", "property": "point defect", "of": {"defect": "Si on Zr's site", "site": ["Zr", "4d", 0, 0.5, 0.25]}, "method": {"name": "HSE06 supercell at one k-point, with the atoms held where r²SCAN left them after a search in PBEsol, and corrected for its size", "program": "VASP 6.6.1, with our DFT code for the band gap and the permittivities, and pydefect 0.10.1 for the correction", "known_error": "This sort of defect wasn't checked systematically, but donors' levels deeper than 0.1 eV were 0.3 eV from measured ones on average, and anion vacancies' 0.5 eV."}, "notes": ["An electron that might trap itself beside it wasn't sought.", "The remaining notes are on the crystal's structure and ground state.", "The gap in r²SCAN is typically 20 to 30% too narrow, by our tests."], "caution": "Some of these results are doubtful; see the notes after them.", "values": {"stable_charges": null, "transition_levels": null}, "structure": {"cell": {"a": 4.966, "c": 10.455}, "sites": [["Zr", "2a", 0, 0, 0], ["Zr", "4d", 0, 0.5, 0.25], ["Si", "2b", 0, 0, 0.5], ["O", "8i", 0.1893, 0.1893, 0.1613], ["O", "8i", 0.201, 0.201, 0.4161]], "relaxed_in": "r²SCAN", "starting_structure": "a calculated one from the Open Quantum Materials Database"}, "ground_state": {"method": "r²SCAN", "program": "our DFT code", "energy_above_hull_meV_per_atom": 47, "magnetic_order": "none"}, "notes_on_the_results": {"notes": ["Charges from +4 to −2 were calculated, in a supercell of 96 atoms whose images lie 9.9 Å apart. There, at one mean-value k-point, away from Γ, VASP relaxed 21 defect structures with PBEsol, and then, with r²SCAN, the best at each charge that the defect held. A relaxation stops, often at its first step in the second functional, once it is predicted to gain under 4 meV more in the first or 8 meV in the second, and that gain is counted. One that runs out of steps may have up to 50 meV left. The size correction (after Kumagai and Oba) uses a static permittivity of 16 to 24 by axis. Of two sites it is on the one that is lowest at a charge of 0, by 2.75 eV in PBEsol. Its other charges were started only there, and on another site its levels may differ.", "VASP then ran HSE06 on seven of the defect's structures and on the perfect cell, with the atoms held. Those are the states that were stable in r²SCAN or might become so, and the hybrid hasn't tested any other charge. The valence-band top is the perfect cell's highest level, moved by r²SCAN's step from its k-point to the true top, and the gap of 5.7 eV is HSE06's by our DFT code.", "Its levels in HSE06 aren't settled, since not every run finished soundly.", "Counting from the valence-band top, the study from r²SCAN's energies, in the same gap, has (+4/+3) at 0.23 eV; (+3/0) at 0.71 eV; (0/−1) at 5.30 eV. Not all of that study's levels are settled.", "These further numbers aren't settled. By HSE06's own states, at +4, +3, +2, +1, 0 and −2, the metastable (+1/0) lies 0.30 eV above the valence-band top, and (+3/0) lies 0.83 eV above the valence-band top."]}, "run_times": {"this_property": ["Our DFT code, r²SCAN single point (12 atoms, 75 k-points): 5 s on 4 vCPUs (Intel Xeon 6975P-C).", "Our DFT code, HSE06 single point with band energies (12 atoms, 75 k-points, bands at 4 k-points): 84 s on 16 vCPUs (AMD EPYC).", "Our DFT code, r²SCAN single point with band energies (12 atoms, 147 k-points, bands at 4 k-points): 6 s on 4 vCPUs (Intel Xeon 6975P-C).", "Our DFT code, r²SCAN DFPT Γ-point phonons, permittivity and Born charges with their ground state (12 atoms, 75 k-points, further k-points of its own for the field's response): 13 s on 16 vCPUs (AMD EPYC).", "pydefect, finite-size charge corrections, 33 runs: 2 to 9 s each on 4 vCPUs, summing to 1.7 min.", "Its runs, timed or not, include those on the perfect crystal, and the semilocal search for the defect's structures."]}}